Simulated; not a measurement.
{"formula": "Na2Cd(SO4)2·2H2O", "space_group": "P2_1/c", "property": "band gap under pressure", "method": {"name": "r²SCAN, from cells of slightly less and more volume with the shape and atoms relaxed, at 0 K", "program": "dft", "known_error": "In our tests of r²SCAN on nine mostly stiff crystals without moments, the gap's dE/d ln V was on average 1.0 eV from the measured one and its dE/dP 7 meV per GPa, though a soft crystal's error per GPa can be many times that."}, "notes": ["The remaining notes are on the crystal's structure and ground state.", "The gap in r²SCAN is typically 20 to 30% too narrow, by our tests."], "structure": {"cell": {"a": 5.863, "b": 12.977, "c": 5.577, "beta": 106.54}, "sites": [["Na", "4e", 0.4155, 0.1163, 0.7312], ["Cd", "2a", 0, 0, 0], ["H", "4e", 0.0951, 0.2118, 0.9887], ["H", "4e", 0.3238, 0.163, 0.1727], ["S", "4e", 0.2392, 0.6178, 0.0826], ["O", "4e", 0.0036, 0.6659, 0.0244], ["O", "4e", 0.1973, 0.1502, 0.0159], ["O", "4e", 0.2477, 0.5408, 0.8855], ["O", "4e", 0.2922, 0.5615, 0.3265], ["O", "4e", 0.4296, 0.6942, 0.0948]], "relaxed_in": "r²SCAN", "starting_structure": "a measured one from the Crystallography Open Database"}, "values": {"gap_slope_with_pressure_meV_per_GPa": 100, "gap_slope_with_log_volume_eV": -4.16, "least_direct_gap_slope_with_log_volume_eV": -4.75, "hydrostatic_bulk_modulus_GPa": 41.5}, "ground_state": {"method": "r²SCAN", "program": "dft", "energy_above_hull_meV_per_atom": 0, "band_gap_eV": 4.93, "magnetic_order": "none"}, "notes_on_the_results": {"notes": ["With 2% less and more volume (steps of 0.02 in ln V), and the shape and atoms relaxed, the pressure changes by +0.91 and −0.75 GPa, which is a bulk modulus of 41.5 GPa. Each 1% of volume changes a by 0.17%, b by 0.45% and c by 0.34%, and the angles too.", "The r²SCAN gap changes by +85 meV when squeezed and by −81 meV when stretched, so dE/d ln V is −4.16 eV and dE/dP is 100.2 meV per GPa.", "The least direct gap changes by +98 meV when squeezed and by −92 meV when stretched, so its dE/d ln V is −4.75 eV and its dE/dP is 114.3 meV per GPa."]}, "run_times": {"this_property": ["r²SCAN relaxation in a fixed cell, 9 runs (38 atoms, 96 k-points): from 16 s (2 steps) to 47 s (7 steps) on 16 vCPUs (AMD EPYC), summing to 5.5 min.", "r²SCAN single point with band energies, 3 runs (38 atoms, 24 k-points, bands at 43 k-points): 10 to 15 s each on 16 vCPUs (AMD EPYC), summing to 39 s.", "Together these used 98 vCPU-minutes."]}}